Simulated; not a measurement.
{"material": "amorphous Hf₅₄Al₃₅Mg₁₁ oxide", "family": "amorphous high-κ oxides", "design": {"base": "Hf", "second": "Al", "second_percent": 35, "third": "Mg", "third_percent": 11, "fourth": null, "fourth_percent": 0, "nitrogen": 0}, "nominal_atomic_percent": {"Al": 12.89, "Hf": 19.89, "Mg": 4.05, "O": 63.17}, "method": "One cell of this glass, which learned potentials quenched from the melt and DFT then relaxed. One cell's values scatter about the glass's. Springs kept the hot anions from pairing. So fast a quench leaves more disorder than a real glass has, and the composition may really crystallise or unmix. VASP then calculated the cells in r²SCAN+rVV10 at one k-point, without spin. A cell counts as relaxed if no force is over 0.15 eV/Å. A learned potential proposes how the ions follow a strain or a field, and directions in which it slides are pinned. That can leave one cell's modulus a fifth too high. The moduli are Voigt's averages, an upper bound. Neighbours are counted within 1.32 times the cation's usual distance to its three nearest anions, and their means are over the cations. The mean bond length averages each kind of bond's median. The formation energy is from the elements' crystals and molecules, whose runs had their own cutoff and k-meshes, with no correction. The electrons' responses are plain r²SCAN's. The spectrum is of independent electrons on a finer mesh, with the empty bands raised by HSE06's shift. Tauc's line is fitted where α is 30,000 to 200,000 per cm, and no gap is given where it ends well below the cells' lowest transitions. The index is at 633 nm, from ε∞ in a finite field, with that spectrum's dispersion.", "check_against_measurements": {"summary": "Against measurements on dense films and bulk glasses of oxides and oxynitrides, this method's mean error, and its root-mean-square error in a change, were: density 1% low and 5% (45 cases); Young's modulus 18% low and 21% (29 cases); index 1% high and 3% (34 cases); dielectric constant κ 3% low and 37% (76 cases); Tauc gap 13% low and 23% (31 cases, and 1 with no value). Over amorphous materials of all sorts, they were 1% high and 2% for 50 bond lengths, and 1% high and 13% for 53 coordination numbers. No formation energy or thermal conductivity was compared.", "properties": {"density": {"bar": "met", "least_change_taken_as_resolved": "12%"}, "Young's modulus": {"bar": "missed, with an error in a change of 21% (23% among films), against a bar of 11% and 64% for predicting no change", "least_change_taken_as_resolved": "26%"}, "refractive index": {"bar": "missed, with an error in a change of 4.1% among films, against a bar of 3.5% and 19% for predicting no change", "least_change_taken_as_resolved": "7%"}, "dielectric constant κ": {"bar": "missed, with an error in a change of 37% (45% among films), against a bar of 15% and 90% for predicting no change", "least_change_taken_as_resolved": "57%"}, "Tauc gap": {"bar": "missed, with an error in a change of 23%, against a bar of 9% and 39% for predicting no change", "least_change_taken_as_resolved": "26%"}, "mean bond length": {"bar": "missed, with an error in a change of 2.7% among films, against a bar of 2% and 22% for predicting no change", "least_change_taken_as_resolved": "4%"}, "mean coordination number": {"bar": "missed, with an error in a change of 13% (15% among films), against a bar of 10% and 69% for predicting no change", "least_change_taken_as_resolved": "17%"}}}, "atoms_in_the_cell": {"Al": 12, "Hf": 20, "Mg": 4, "O": 62}, "density_g_per_cm3": 7.156, "youngs_modulus_gpa": 131.464, "mean_coordination": 5.583, "mean_bond_length_angstrom": 2.019, "formation_energy_ev_per_atom": -3.499, "static_dielectric_constant": 14.033, "refractive_index": 1.93, "tauc_gap_ev": 5.725, "bulk_modulus_gpa": 118.661, "shear_modulus_gpa": 49.973, "electronic_dielectric_constant": 3.635, "hse06_gap_between_levels_at_gamma_ev": 5.678, "failures": [], "structure_from_the_learned_potential": {"cubic_cell_side_angstrom": 10.511, "positions_angstrom": {"Al": [[8.715, 9.43, 3.777], [0.01, 3.859, 3.444], [7.38, 5.477, 7.547], [6.303, 6.15, 4.686], [5.689, 9.383, 3.924], [7.161, 3.699, 10.033], [9.889, 5.639, 0.49], [1.644, 5.211, 8.794], [10.198, 5.318, 6.461], [0.76, 9.571, 1.814], [5.451, 3.807, 5.519], [0.822, 7.977, 9.77]], "Hf": [[5.034, 9.234, 9.878], [2.054, 1.888, 3.537], [2.332, 2.965, 6.606], [4.891, 0.997, 6.493], [3.131, 8.093, 7.609], [4.59, 4.494, 2.096], [9.819, 8.599, 6.853], [2.21, 5.893, 4.217], [1.885, 3.262, 0.725], [7.571, 0.68, 8.564], [4.997, 1.268, 1.346], [9.865, 2.878, 8.247], [3.349, 8.048, 1.82], [6.442, 8.564, 6.836], [7.884, 9.61, 0.952], [4.396, 2.888, 8.968], [2.279, 9.18, 4.799], [7.772, 4.696, 2.377], [1.7, 0.541, 9.126], [7.417, 1.717, 3.61]], "Mg": [[9.732, 6.841, 3.665], [9.759, 1.448, 0.65], [5.976, 6.488, 10.226], [10.157, 1.069, 5.787]], "O": [[5.648, 2.947, 0.106], [3.129, 9.513, 9.089], [2.705, 4.573, 5.536], [6.488, 4.967, 8.988], [9.153, 8.217, 4.939], [7.173, 9.041, 2.956], [0.083, 5.33, 4.732], [6.404, 5.142, 6.158], [5.692, 0.586, 3.048], [4.107, 9.958, 1.077], [8.155, 9.639, 7.339], [0.68, 2.608, 4.844], [0.477, 2.462, 2.08], [6.287, 0.289, 0.011], [0.846, 1.617, 7.434], [2.559, 7.348, 5.783], [0.761, 4.294, 7.451], [8.815, 1.617, 7.196], [4.366, 7.482, 0.259], [5.167, 4.864, 4.113], [3.153, 1.52, 5.168], [5.841, 7.764, 5.03], [2.011, 6.898, 8.903], [3.418, 4.5, 0.483], [0.642, 9.24, 8.499], [3.983, 8.97, 3.551], [5.75, 10.099, 8.06], [8.765, 3.33, 3.555], [6.035, 1.997, 8.101], [8.844, 4.524, 7.323], [6.116, 5.534, 1.423], [7.782, 7.144, 7.297], [6.082, 10.167, 5.482], [7.768, 6.102, 3.749], [4.413, 3.158, 6.742], [8.865, 10.427, 9.959], [1.791, 4.243, 2.961], [0.757, 4.8, 10.281], [8.342, 2.474, 9.588], [0.591, 2.325, 9.816], [8.805, 0.507, 4.474], [3.575, 6.235, 2.709], [3.182, 1.821, 10.348], [1.617, 10.452, 3.151], [0.85, 0.16, 0.464], [2.919, 4.105, 8.444], [6.186, 2.258, 5.2], [0.618, 9.789, 5.808], [3.561, 2.501, 2.292], [3.561, 9.662, 6.358], [9.623, 9.089, 2.248], [1.585, 8.266, 0.887], [4.994, 7.651, 8.087], [8.385, 4.667, 0.394], [9.877, 7.18, 10.262], [6.356, 3.164, 2.472], [3.316, 1.422, 7.925], [6.819, 8.267, 10.374], [8.19, 0.967, 1.835], [0.032, 6.838, 7.129], [9.868, 5.394, 2.254], [1.415, 7.74, 3.5]]}}, "structure_relaxed_by_dft": {"cubic_cell_side_angstrom": 10.496, "positions_angstrom": {"Al": [[8.71, 9.412, 3.777], [0.003, 3.856, 3.441], [7.355, 5.466, 7.532], [6.297, 6.146, 4.677], [5.687, 9.375, 3.923], [7.146, 3.687, 10.023], [9.868, 5.63, 0.49], [1.614, 5.216, 8.758], [10.172, 5.313, 6.445], [0.773, 9.573, 1.819], [5.413, 3.812, 5.509], [0.816, 7.973, 9.77]], "Hf": [[5.022, 9.223, 9.864], [2.049, 1.913, 3.532], [2.321, 2.953, 6.598], [4.88, 1.0, 6.494], [3.126, 8.072, 7.595], [4.592, 4.475, 2.076], [9.802, 8.574, 6.862], [2.213, 5.889, 4.205], [1.87, 3.253, 0.716], [7.556, 0.679, 8.564], [4.995, 1.264, 1.339], [9.843, 2.874, 8.228], [3.346, 8.037, 1.818], [6.434, 8.56, 6.824], [7.887, 9.587, 0.95], [4.379, 2.913, 8.96], [2.287, 9.176, 4.789], [7.758, 4.691, 2.38], [1.703, 0.542, 9.109], [7.404, 1.71, 3.618]], "Mg": [[9.732, 6.835, 3.653], [9.74, 1.444, 0.648], [5.961, 6.48, 10.205], [10.154, 1.054, 5.784]], "O": [[5.638, 2.95, 0.124], [3.123, 9.497, 9.065], [2.738, 4.538, 5.489], [6.469, 4.952, 8.975], [9.155, 8.201, 4.938], [7.17, 9.028, 2.951], [0.093, 5.328, 4.723], [6.37, 5.141, 6.151], [5.678, 0.576, 3.044], [4.098, 9.94, 1.076], [8.143, 9.618, 7.344], [0.679, 2.614, 4.853], [0.463, 2.448, 2.078], [6.28, 0.286, 0.007], [0.843, 1.611, 7.426], [2.555, 7.327, 5.765], [0.751, 4.28, 7.415], [8.799, 1.606, 7.183], [4.361, 7.467, 0.259], [5.18, 4.856, 4.082], [3.142, 1.501, 5.164], [5.839, 7.761, 5.019], [2.008, 6.897, 8.908], [3.415, 4.479, 0.454], [0.628, 9.231, 8.496], [3.987, 8.952, 3.549], [5.738, 10.093, 8.045], [8.753, 3.321, 3.564], [6.023, 2.005, 8.116], [8.82, 4.516, 7.31], [6.117, 5.526, 1.408], [7.778, 7.127, 7.276], [6.091, 10.167, 5.476], [7.768, 6.101, 3.749], [4.406, 3.153, 6.751], [8.866, 10.42, 9.949], [1.783, 4.223, 2.945], [0.74, 4.797, 10.249], [8.328, 2.469, 9.577], [0.582, 2.325, 9.798], [8.802, 0.505, 4.467], [3.564, 6.211, 2.69], [3.181, 1.812, 10.338], [1.622, 10.451, 3.158], [0.864, 0.171, 0.468], [2.89, 4.109, 8.417], [6.146, 2.261, 5.187], [0.628, 9.76, 5.814], [3.562, 2.499, 2.291], [3.575, 9.633, 6.349], [9.619, 9.089, 2.247], [1.587, 8.265, 0.885], [4.991, 7.639, 8.076], [8.371, 4.654, 0.396], [9.847, 7.188, 10.275], [6.355, 3.153, 2.472], [3.306, 1.426, 7.916], [6.812, 8.258, 10.348], [8.162, 0.967, 1.83], [0.051, 6.814, 7.143], [9.861, 5.372, 2.254], [1.422, 7.74, 3.482]]}}, "run_times": ["melt and quench on the learned potential PET-MAD-S 1.6 (with VASP's single points, to correct its pressure), 6 runs (98 to 103 atoms): 6,117 to 13,050 s each on 4 vCPUs (AMD EPYC).", "r²SCAN+rVV10 relaxation in VASP, 6 runs (98 to 103 atoms): 318 to 733 s each on 16 vCPUs (AMD EPYC).", "r²SCAN response to a field in VASP, 4 runs (98 to 103 atoms): 1,250 to 2,098 s each on 16 vCPUs (AMD EPYC).", "r²SCAN+rVV10 force constants in VASP, 4 runs (98 to 103 atoms): 511 to 719 s each on 16 vCPUs (AMD EPYC).", "r²SCAN+rVV10 elastic constants in VASP, 6 runs (98 to 103 atoms): 839 to 1,259 s each on 16 vCPUs (AMD EPYC, Intel Xeon).", "HSE06 levels in VASP, 4 runs (98 to 103 atoms): 166 to 211 s each on 16 vCPUs (AMD EPYC, Intel Xeon).", "r²SCAN optical spectrum in VASP, 4 runs (98 to 103 atoms): 651 to 1,187 s each on 16 vCPUs (AMD EPYC, Intel Xeon)."]}